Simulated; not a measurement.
{"formula": "BeP2", "space_group": "P4_12_12", "property": "elastic stiffness", "method": {"name": "r²SCAN, from the stresses under strains of about 1% with the atoms relaxed, at 0 K", "program": "dft", "known_error": "In our tests of r²SCAN on semiconductors and insulators without moments, the bulk modulus was typically 6% from the measured one (167 crystals), and the shear modulus 4%, mostly too high (57)."}, "notes": ["The constants are the independent ones, in Voigt's notation, with x along a and y in the plane of a and b.", "The first three moduli are a polycrystal's, as Hill's means of Reuss's and Voigt's bounds, and they give the sound speeds and the Debye temperature. The hydrostatic bulk modulus is a single crystal's, in the limit of zero pressure. The minimum conductivity is Cahill's estimate of what vibrations alone would carry in the same solid fully disordered, at high temperature, and isn't the crystal's.", "An elastically stable crystal can still have unstable vibrations.", "The remaining notes are on the crystal's structure and ground state.", "The gap in r²SCAN is typically 20 to 30% too narrow, by our tests."], "values": {"bulk_modulus_GPa": 87.5, "shear_modulus_GPa": 65.9, "young_modulus_GPa": 158, "poisson_ratio": 0.2, "elastically_stable": true, "elastic_constants_GPa": {"C11": 162, "C12": 62.5, "C13": 46.2, "C33": 155, "C44": 68.6, "C66": 91.0}, "density_g_per_cm3": 2.39, "hydrostatic_bulk_modulus_GPa": 87.3, "bulk_modulus_bounds_GPa": [87.3, 87.7], "shear_modulus_bounds_GPa": [64.6, 67.3], "universal_anisotropy_index": 0.21, "bulk_over_shear_modulus": 1.33, "young_moduli_along_x_y_z_GPa": [133, 133, 136], "linear_compressibilities_along_x_y_z_per_TPa": [3.56, 3.56, 4.34], "longitudinal_sound_speed_km_per_s": 8.56, "transverse_sound_speed_km_per_s": 5.25, "mean_sound_speed_km_per_s": 5.79, "debye_temperature_K": 679, "minimum_lattice_thermal_conductivity_W_per_m_K": 1.6}, "measured": ["Measured on BeP2 (phase not stated): density 2.49 g/cm³."], "structure": {"cell": {"a": 4.798, "c": 17.114}, "sites": [["Be", "8b", 0.1467, 0.343, 0.303], ["P", "8b", 0.0083, 0.9827, 0.6257], ["P", "8b", 0.1696, 0.6798, 0.0525]], "relaxed_in": "r²SCAN", "starting_structure": "a guess, made by putting other elements into another crystal's structure, and relaxing or resizing it with learned potentials"}, "ground_state": {"method": "r²SCAN", "program": "dft", "energy_above_hull_meV_per_atom": 22, "magnetic_order": "none"}, "notes_on_the_results": {"notes": ["The remaining notes are on the crystal's structure and ground state.", "The crystal lies 22 meV per atom above another structure of this formula, one from the Materials Project in space group C2/c."]}, "run_times": {"this_property": ["r²SCAN relaxation in a fixed cell for the elastic constants, 4 runs (24 atoms, 50 k-points, 5 steps): 19 to 22 s each on 16 vCPUs (AMD EPYC), summing to 83 s."]}}